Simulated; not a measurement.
{"formula": "Lu11Y5O24", "space_group": "P1", "property": "refractive index and optical absorption", "method": {"name": "r²SCAN by independent particles, moved to HSE06's gap, without excitons, local fields, phonons or spin–orbit coupling", "program": "dft", "known_error": "In our tests on 54 crystals with direct gaps over 1.2 eV, it missed the refractive index measured below the gap by 3% on average, while Abbe numbers were about a quarter too high, and absorption near the edge was often only half the measured."}, "notes": ["r²SCAN puts lutetium's filled 4f level too high, so it may form the valence top here or mix into it, where a real crystal's doesn't.", "The remaining notes are on the crystal's structure and ground state.", "The gap in r²SCAN is typically 20 to 30% too narrow, by our tests."], "values": {"refractive_index_at_long_wavelengths": 1.91, "electronic_permittivity": 3.67, "refractive_index_at_589_nm": 1.94, "birefringence_at_long_wavelengths": 0.001, "birefringence_at_589_nm": 0.002, "abbe_number": 47, "onset_of_direct_absorption_at_1_per_μm_eV": 5.47, "onset_above_band_gap_eV": 0.05, "onset_of_direct_absorption_at_10_per_μm_eV": 6.51, "direct_absorption_at_589_nm_per_μm": 0, "efficiency_of_an_ideal_solar_cell_0.5_μm_thick_by_direct_absorption_percent": 0.0}, "structure": {"cell": {"a": 9.028, "b": 9.042, "c": 9.042, "alpha": 109.52, "beta": 109.45, "gamma": 109.41}, "sites": [["Lu", "1a", 0, 0, 0], ["Lu", "1a", 0.0011, 0.5001, 0.5024], ["Lu", "1a", 0.2473, 0.7806, 0.0295], ["Lu", "1a", 0.2516, 0.2852, 0.5383], ["Lu", "1a", 0.2836, 0.0335, 0.8172], ["Lu", "1a", 0.4664, 0.7502, 0.7844], ["Lu", "1a", 0.4975, 0.5643, 0.0638], ["Lu", "1a", 0.5005, 0.0684, 0.5697], ["Lu", "1a", 0.7168, 0.5331, 0.7526], ["Lu", "1a", 0.7489, 0.2827, 0.0324], ["Lu", "1a", 0.9661, 0.2509, 0.7842], ["Y", "1a", 0.0339, 0.817, 0.2834], ["Y", "1a", 0.2164, 0.5323, 0.2506], ["Y", "1a", 0.5319, 0.3139, 0.2836], ["Y", "1a", 0.7507, 0.7838, 0.5354], ["Y", "1a", 0.782, 0.0338, 0.3151], ["O", "1a", 0.0173, 0.0608, 0.2639], ["O", "1a", 0.0237, 0.297, 0.58], ["O", "1a", 0.0246, 0.0268, 0.7646], ["O", "1a", 0.2058, 0.7514, 0.7604], ["O", "1a", 0.2162, 0.511, 0.9873], ["O", "1a", 0.2408, 0.0475, 0.5705], ["O", "1a", 0.2627, 0.5223, 0.5055], ["O", "1a", 0.2792, 0.0501, 0.0736], ["O", "1a", 0.2978, 0.8201, 0.3049], ["O", "1a", 0.4773, 0.2723, 0.4947], ["O", "1a", 0.4794, 0.5434, 0.3032], ["O", "1a", 0.4898, 0.5122, 0.8064], ["O", "1a", 0.5093, 0.3142, 0.0184], ["O", "1a", 0.5163, 0.8237, 0.0618], ["O", "1a", 0.5225, 0.0112, 0.7949], ["O", "1a", 0.707, 0.0151, 0.5266], ["O", "1a", 0.7184, 0.7952, 0.7774], ["O", "1a", 0.7416, 0.2423, 0.2598], ["O", "1a", 0.7616, 0.3286, 0.8081], ["O", "1a", 0.7771, 0.7694, 0.2894], ["O", "1a", 0.7957, 0.5537, 0.5498], ["O", "1a", 0.9762, 0.5524, 0.2741], ["O", "1a", 0.9786, 0.7385, 0.9979], ["O", "1a", 0.9841, 0.2467, 0.0408]], "relaxed_in": "r²SCAN", "starting_structure": "a guess, made by putting other elements into another crystal's structure, and relaxing or resizing it with learned potentials"}, "ground_state": {"method": "r²SCAN", "program": "dft", "energy_above_hull_meV_per_atom": 3, "magnetic_order": "none"}, "notes_on_the_results": {"notes": ["Every transition is moved up by 1.21 eV, which makes the least direct gap 5.42 eV, as in HSE06. That is also its band gap.", "The transition across r²SCAN's least direct gap, at Γ, is allowed: its Kane energy 2|p|²/m is 2.56 eV, as a mean over polarisations. That is summed over the 3 transitions within about 0.03 eV of the lowest.", "The polarisations' onsets lie close together: their spread, from where one reaches 1 per μm to where all do, is 0.03 eV.", "Up to 12 eV, the mean ε₂, smoothed by 0.1 eV, has a peak of 4.8 at 9.4 eV.", "The onsets share the error of HSE06's gap. In our tests on crystals other than halides to which it gave 4 to 6 eV, HSE06 missed 14 measured band gaps by 0.4 eV on average, nearly always too narrow, and 28 edges of absorption by as much, either way."]}, "run_times": {"this_property": ["HSE06 single point (40 atoms, 2×2×2 k-mesh): 26 s on 32 vCPUs (AMD EPYC).", "r²SCAN single point with independent-particle optics (40 atoms, 3×3×3 k-mesh, 438 bands, k·p interpolation between the k-points): 2.0 min on 16 vCPUs (AMD EPYC).", "r²SCAN single point with independent-particle optics (40 atoms, 3×3×3 k-mesh, 1 k-point for the optics, 149 empty bands): 79 s on 16 vCPUs (AMD EPYC).", "Together these used 68 vCPU-minutes."]}}